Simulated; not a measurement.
{"formula": "Mg2Sc3CrS8", "space_group": "R-3m", "property": "magnetic ground state among collinear orders", "method": {"name": "r²SCAN", "program": "dft", "known_error": "On insulators without a U in our tests, it told rightly whether a magnet has a net moment or is an antiferromagnet in 124 of 135, missed measured ordered moments by 0.4 μB on average, and gave an order to 9 of 22 that really have none. Its competing phases and elements may have used one too. Put on one zero, their energies agreed within 0.13 meV per atom in nine of ten, but about one magnetic run in fifty ended in another state."}, "notes": ["The moments are spins alone, and a site's is that within a sphere whose radius is about 0.4 of its atom's shortest bond."], "caution": "Some of these results are doubtful; see the notes after them.", "structure": {"cell": {"a": 7.471, "c": 18.196}, "sites": [["Mg", "6c", 0, 0, 0.3743], ["Sc", "9d", 0.5, 0, 0.5], ["Cr", "3a", 0, 0, 0], ["S", "6c", 0, 0, 0.242], ["S", "18h", 0.1523, 0.8477, 0.0817]], "relaxed_in": "r²SCAN", "starting_structure": "a calculated one from the Materials Project"}, "values": {"magnetic_order": "antiferromagnetic", "kind_of_order_is_decided_in_this_method": true, "net_moment_μB_per_formula_unit": 0.0, "site_moments_μB": {"Cr": [2.8, -2.8]}, "list_of_orders": [{"order": "the ground state's order (spins opposed in all of the Cr–Cr pairs at 7.44 Å and none at 7.47 Å)", "energy_meV_per_magnetic_atom": -4.7}, {"order": "spins opposed in 2/3 of the Cr–Cr pairs at 7.44 Å and 2/3 at 7.47 Å", "energy_meV_per_magnetic_atom": -4.5}, {"order": "spins opposed in 1/3 of the Cr–Cr pairs at 7.44 Å and 2/3 at 7.47 Å", "energy_meV_per_magnetic_atom": -2.9}, {"order": "parallel spins", "energy_meV_per_magnetic_atom": 0}]}, "ground_state": {"method": "r²SCAN", "program": "dft", "energy_above_hull_meV_per_atom": 21}, "notes_on_the_results": {"notes": ["By their coarse meshes of k-points, the list's energies can be several meV off.", "Spins are opposed in all of the Cr–Cr pairs at 7.44 Å and in none at 7.47 Å. The spins form alternating (001) layers, 6.1 Å apart. With its spins parallel, the net moment is 3.00 μB per formula unit, which counts the spin outside the spheres too.", "This is the lowest state found from five collinear starts. The list's distances and energies, per Cr, are from rougher runs with fewer k-points, on the structure relaxed from parallel spins. With the full k-points, and relaxed only where that promised a gain, this state lies 4.7 meV per Cr below parallel spins. Relaxing this order promised next to no gain, so its structure is the one to which the parallel start relaxed. The list leaves out the state without moments, which lies at +2651.", "Without a U, the gap in r²SCAN of a compound with moments on an open d shell can be several times too narrow."]}}